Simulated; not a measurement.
{"formula": "NaI", "space_group": "Fm-3m", "property": "Seebeck coefficient against doping and temperature", "of": {"carriers": "electrons"}, "method": {"name": "Boltzmann equation at a constant relaxation time, on HSE06's bands with spin–orbit coupling, as our own script fitted them to its levels and r²SCAN's", "program": "The DFT code and BoltzTraP2 26.3.1", "known_error": "In our only tests with gaps over 1 eV in r²SCAN, on three oxides and TiCoSb, whose gaps reach 2.2 eV, it fell short of all 14 measured coefficients, typically by a third."}, "notes": ["BoltzTraP2 interpolated the bands from 60 k-points that symmetry leaves distinct, and misses further points near the edges by about 1 meV.", "Each mass is that of one parabolic band with as many electrons and the same conductivity or Seebeck coefficient.", "While one sign of carrier conducts, the coefficient depends on how the relaxation time changes with energy, and not on its length. The second set of values has scattering in proportion to the density of states, which in doped crystals missed measurements by more, nearly always falling short, and sometimes had the wrong sign.", "The highest power factor is sought among the dopings of 10¹⁷ to 10²¹ per cm³ that give the coefficient the carriers' own sign, and leave the Fermi level within 0.5 eV of the gap.", "Doping only moves the Fermi level in the static crystal's bands, which is crude at 10²¹ per cm³. Phonon drag and polarons are left out, and whether the crystal can be so doped or so heated isn't calculated.", "The remaining notes are on the crystal's structure and ground state.", "The gap of a halide in r²SCAN+rVV10 is typically 25 to 35% too narrow, by our tests.", "With spin–orbit coupling a gap in r²SCAN+rVV10 is usually too narrow, so it needn't be nearer the real one than the gap without."], "caution": "Some of these results are doubtful; see the notes after them.", "structure": {"cell": {"a": 6.396}, "sites": [["Na", "4a", 0, 0, 0], ["I", "4b", 0.5, 0.5, 0.5]], "relaxed_in": "r²SCAN+rVV10", "starting_structure": "a measured one from the Crystallography Open Database"}, "values": {"net_doping_per_cm3": [1e+18, 1e+19, 1e+20, 1e+21], "seebeck_coefficient_microvolt_per_K": {"300 K": [-326, -146, -39, null], "600 K": [-416, -224, -76, null], "900 K": [-470, -275, -109, null]}, "seebeck_coefficient_with_scattering_by_density_of_states_microvolt_per_K": {"300 K": [-277, -108, -21, null], "600 K": [-366, -178, -44, null], "900 K": [-418, -225, -67, null]}, "conductivity_over_relaxation_time_1e18_per_ohm_m_s": {"300 K": [0.1, 1.0, 9.1, null], "600 K": [0.098, 0.97, 8.9, null], "900 K": [0.095, 0.94, 8.7, null]}, "fermi_level_above_the_conduction_band_bottom_eV": {"300 K": [-0.03, 0.05, 0.27, null], "600 K": [-0.12, 0.02, 0.26, null], "900 K": [-0.23, -0.04, 0.25, null]}, "conductivity_mass_in_electron_masses": {"300 K": [0.28, 0.28, 0.31, null], "600 K": [0.29, 0.29, 0.32, null], "900 K": [0.3, 0.3, 0.32, null]}, "seebeck_mass_in_electron_masses": {"300 K": [0.27, 0.27, 0.28, null], "600 K": [0.27, 0.27, 0.28, null], "900 K": [0.28, 0.28, 0.29, null]}, "highest_power_factor_over_relaxation_time_1e10_W_per_m_K2_s": {"300 K": 2.1, "600 K": 5.9, "900 K": 11}, "doping_at_that_power_factor_per_cm3": {"300 K": 1e+19, "600 K": 3e+19, "900 K": 7e+19}, "seebeck_coefficient_at_that_power_factor_microvolt_per_K": {"300 K": -130, "600 K": -135, "900 K": -134}, "gap_of_these_bands_eV": 4.42}, "ground_state": {"method": "r²SCAN+rVV10", "program": "dft", "energy_above_hull_meV_per_atom": 0, "magnetic_order": "none"}, "notes_on_the_results": {"notes": ["The bands are r²SCAN's, corrected by a fit to HSE06's own levels at 54 k-points. Near the edges the fit misses a point that is left out of it by about 1 meV, on average.", "The bands have a gap of 4.42 eV, against a gap of 4.21 eV in r²SCAN with spin–orbit coupling.", "Within 0.3 eV of their bottom, the conduction bands have minima at Γ (one valley).", "A null Seebeck coefficient at one doping is where the Fermi level would lie over 0.5 eV beyond the gap, which wasn't calculated."]}, "run_times": {"this_property": ["r²SCAN single point, 2 runs (2 atoms): 3 s (5×5×5 k-mesh) and 4 s (8×8×8 k-mesh) on 4 vCPUs (AMD EPYC).", "r²SCAN single point with band energies, 2 runs (2 atoms, 5×5×5 k-mesh): 3 s (bands at 47 k-points) and 4 s (bands at 2 k-points) on 4 vCPUs (AMD EPYC).", "r²SCAN+SOC single point with band energies, 4 runs (2 atoms, 5×5×5 k-mesh): from 6 s (bands at 10 k-points) to 8 s (bands at 49 k-points) on 4 vCPUs (AMD EPYC), summing to 27 s.", "Gaussian-process model of a hybrid's correction to the bands, 3 runs: 1 s each on 4 vCPUs (AMD EPYC), summing to 3 s.", "HSE06+SOC single point with band energies, 2 runs (2 atoms, 4×4×4 k-mesh, light settings): 11 s (bands at 18 k-points) and 13 s (bands at 28 k-points) on 16 vCPUs (AMD EPYC).", "BoltzTraP2, band interpolation and Boltzmann transport (2 atoms, 4 bands, 60 irreducible k-points): 5 s on 4 vCPUs (AMD EPYC).", "BoltzTraP2, band interpolation and search for valleys (2 atoms, 4 bands, 60 irreducible k-points): 4 s on 4 vCPUs (AMD EPYC).", "Together these used 9.9 vCPU-minutes."]}}